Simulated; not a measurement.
{"molecule": "MoBr5", "what": "The cross section and rate for the ionisation of molybdenum pentabromide by electrons, with its polarisability, in the gas", "formula": "Br5Mo", "about": "Each species is calculated as one molecule in vacuum, in its lowest form found. Molecules are chosen to fill series, and some have never been made.", "series": ["The ions of MBr5, in the gas", "The ions of MoX5, in the gas", "The ions of MoCl₅₋ₙBrₙ, in the gas", "The ions of MoBrₙ, in the gas"], "method": {"structure": "The lowest form found of the neutral, a doublet, from starts that the learned potential OrbMol-v2 proposed. It was relaxed in ωB97X-D3(BJ), in PySCF.", "cross_section": "The binary-encounter-Bethe (BEB) model of Kim and Rudd (Phys. Rev. A 50, 3954), a formula with no fitted constant, on the binding and kinetic energies of Hartree–Fock orbitals from PySCF 2.15.1. Those are in def2-TZVP. The level with the largest share (78%) of the orbital that ωB97X-D3(BJ)'s ion lacks is moved to ωB97M-V's vertical ionisation energy, as is any that lies above that, and the others keep Hartree–Fock's energies, which are often too deep. The rates depend strongly on those levels, so they're rougher than the peak. It's the total over all the ions that a collision gives, but leaves out excitation followed by autoionisation. Orbitals of like energies are listed together. Atoms beyond Ne have that basis uncontracted, and SBKJC core potentials, after Huo and Kim (Chem. Phys. Lett. 319, 576). Ionisation from those cores is left out.", "on_G₀W₀'s_levels": "The same sum, on ωB97X-D3(BJ)'s orbitals in that basis, with their binding energies from PySCF's G₀W₀ (density-fitted, by analytic continuation), and with no level moved. Each estimates a band of the photoelectron spectrum, without spin–orbit coupling, though beyond about 20 eV a real band often breaks up into satellites. Levels that DFT puts deeper than 40 eV only keep DFT's energies, and are marked so. A level's make-up is Löwdin's, in the free atoms' orbitals. Each spin has levels of its own, which only roughly stand for the ion's multiplets.", "dipole_and_polarisability": "ωB97M-V without its VV10 term, in PySCF, with all electrons in x2c-TZVPPall and diffuse functions. The polarisability is the electronic part alone, from the dipole in small static fields."}, "checks_against_measurements": ["On 1 measured peak cross section of a transition metal's compound, BEB on Hartree–Fock's levels is off by 0.30 Å² (2.0%), but that is too few to judge. BEB on G₀W₀'s levels is off by 9.7%.", "The rates, and the cross sections away from the peak, aren't checked.", "On 23 measured first photoelectron bands of transition metals' compounds (mostly closed shells), G₀W₀ is off by a mean of 0.25 eV (2.6%) and at most 0.7 eV, which passes the limit of 5% that was set beforehand. Their deeper levels aren't checked.", "On 16 measured polarisabilities (of hydrides, halides, three metallocenes and OsO4), ωB97M-V is off by a mean of 0.31 Å³ (3.6%), which passes the limit of 6% that was set beforehand, as do its trends. It had no case like this one, so this counts as unchecked."], "doubts": ["Some of these results are doubtful; see the notes after them."], "vertical_ionisation_energy_eV": {"ωB97M-V": 9.14, "PBE0-D3(BJ)": 8.77, "r²SCAN-D4": 8.43, "B2GP-PLYP-D3(BJ)": 8.31, "CCSD(T)": 8.7}, "Hartree–Fock_orbitals_[binding_eV,kinetic_eV,electrons]": [[10.3, 21.4, 2], [10.7, 19.9, 1], [11.3, 20.4, 4], [11.3, 21.6, 1], [11.6, 34.5, 1, "moved to the ionisation energy"], [11.7, 19.1, 4], [12.7, 16.5, 1], [13.0, 16.7, 1], [13.3, 19.0, 4], [14.0, 16.5, 1], [14.2, 20.5, 2], [14.5, 25.7, 2], [14.6, 23.9, 1], [14.7, 19.9, 2], [14.8, 29.8, 1], [15.3, 24.3, 1], [15.4, 29.3, 1], [16.8, 41.7, 1], [28.1, 14.7, 6], [28.8, 13.3, 2], [29.7, 14.5, 2], [53.6, 50.8, 2], [54.9, 50.8, 1], [56.8, 50.5, 3], [86.0, 33.4, 1], [88.1, 33.1, 1]], "BEB_cross_section_Å²": {"10 eV": 0.0669, "12 eV": 0.88, "15 eV": 4.03, "20 eV": 10.1, "30 eV": 17.3, "50 eV": 22.3, "70 eV": 22.8, "100 eV": 21.6, "200 eV": 16.4, "500 eV": 9.31, "1000 eV": 5.57}, "its_peak": {"eV": 65, "Å²": 22.9}, "BEB_rate_coefficient_for_Maxwellian_electrons_m³_per_s": {"kT = 2 eV": {"value": 6.1e-16, "with_the_methods'_highest_and_lowest_ionisation_energies": [6.1e-16, 6.8e-16]}, "kT = 3 eV": {"value": 5.3e-15, "with_the_methods'_highest_and_lowest_ionisation_energies": [5.3e-15, 5.6e-15]}, "kT = 5 eV": {"value": 3.5e-14, "with_the_methods'_highest_and_lowest_ionisation_energies": [3.5e-14, 3.6e-14]}, "kT = 10 eV": {"value": 1.7e-13, "with_the_methods'_highest_and_lowest_ionisation_energies": [1.7e-13, 1.8e-13]}}, "on_G₀W₀'s_levels": {"G₀W₀_levels_[binding_eV,kinetic_eV,electrons,make-up]": [[9.1, 43.1, 1, "55% Br 4p, 44% Mo 4d"], [9.4, 21.6, 1, "100% Br 4p"], [9.6, 22.0, 1, "99% Br 4p"], [10.2, 20.4, 4, "98% Br 4p"], [10.4, 21.3, 2, "96% Br 4p"], [10.8, 19.3, 4, "99% Br 4p"], [11.8, 16.9, 2, "94% Br 4p"], [12.2, 19.3, 4, "97% Br 4p"], [12.7, 18.2, 1, "78% Br 4p, 22% Mo 4d"], [13.1, 23.8, 4, "65% Br 4p, 33% Mo 4d"], [13.1, 29.3, 2, "56% Br 4p, 38% Mo 4d"], [13.3, 20.2, 2, "80% Br 4p"], [13.4, 29.4, 1, "53% Mo 4d, 46% Br 4p"], [13.8, 27.7, 2, "68% Br 4p, 26% Mo 4d"], [23.8, 14.9, 6, "94% Br 4s"], [24.4, 13.4, 2, "84% Br 4s"], [25.3, 14.7, 2, "89% Br 4s"], [48.2, 50.4, 2, "98% Mo 4p", "DFT's"], [49.3, 50.4, 4, "98% Mo 4p", "DFT's"], [76.2, 33.4, 2, "98% Mo 4s", "DFT's"]], "BEB_cross_section_Å²": {"10 eV": 0.158, "12 eV": 1.86, "15 eV": 6.51, "20 eV": 13.5, "30 eV": 21.5, "50 eV": 26.6, "70 eV": 26.8, "100 eV": 25.0, "200 eV": 18.7, "500 eV": 10.5, "1000 eV": 6.26}, "its_peak": {"eV": 61, "Å²": 27.0}, "BEB_rate_coefficient_for_Maxwellian_electrons_m³_per_s": {"kT = 2 eV": 1e-15, "kT = 3 eV": 8e-15, "kT = 5 eV": 4.8e-14, "kT = 10 eV": 2.2e-13}, "agreement": "Its first level, at 9.12 eV, is within 1% of ωB97M-V's vertical ionisation energy without its spin–orbit shift. Its peak is 18% above that on Hartree–Fock's levels, and its rate at kT = 3 eV is 53% above theirs."}, "in_ωB97M-V": {"dipole_moment_D": 1.98, "mean_polarisability_Å³": 24.0}, "atoms_in_ωB97X-D3(BJ)_Å": "Mo 0.000 0.000 0.000; Br 0.255 1.186 -2.074; Br 2.400 0.119 0.127; Br -2.109 1.148 0.158; Br -0.501 -2.194 -0.497; Br 0.067 0.225 2.392", "notes_on_the_results": {"doubts": ["ωB97M-V is 0.44 eV from CCSD(T) for the vertical ionisation energy, so the main value is unsure."]}, "run_times": ["ωB97X-D3(BJ) relaxations of a neutral species, with its vibrations, and its single points in four functionals and with spin–orbit coupling, and its ions at that structure, its Hartree–Fock orbitals and its dipole in small fields, in PySCF (6 atoms): 3,760 s on 8 vCPUs (AMD EPYC).", "ωB97X-D3(BJ) single points of a neutral and its cation, with the neutral's Hartree–Fock orbitals and G0W0 levels, in PySCF (6 atoms): 627 s on 8 vCPUs (Intel Xeon)."]}